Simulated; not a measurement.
{"formula": "TiTa3Nb4", "space_group": "P4/mmm", "property": "magnetic moments under pressure", "method": {"name": "r²SCAN, from cells of slightly less and more volume with the shape and atoms relaxed, at 0 K", "program": "dft", "known_error": "In our tests of r²SCAN on three strongly magnetic metals, the net moment's fall with pressure was within 12% of the measured one in two of them, but three times too small in YFe₂, and in 29 crystals whose d ln m/d ln V was 1 or more, another meta-GGA found no magnetic order in half, and typically differed by a factor of two in the rest."}, "notes": ["The values leave out spin–orbit coupling.", "The remaining notes are on the crystal's structure and ground state.", "r²SCAN can give a metal moments that are too large, or that the real one lacks, and can choose the wrong order."], "values": {"log_moment_slope_with_log_volume": 11.1, "hydrostatic_bulk_modulus_GPa": 169}, "structure": {"cell": {"a": 4.671, "c": 6.588}, "sites": [["Ti", "1a", 0, 0, 0], ["Ta", "1b", 0, 0, 0.5], ["Ta", "1c", 0.5, 0.5, 0], ["Ta", "1d", 0.5, 0.5, 0.5], ["Nb", "4i", 0, 0.5, 0.2518]], "relaxed_in": "r²SCAN", "starting_structure": "a calculated one from the Alexandria database"}, "ground_state": {"method": "r²SCAN", "program": "dft", "energy_above_hull_meV_per_atom": 33, "magnetic_order": "ferromagnetic"}, "notes_on_the_results": {"notes": ["With 2% less and more volume (steps of 0.02 in ln V), and the shape and atoms relaxed, in the same magnetic order, the pressure changes by +3.53 and −3.23 GPa, which is a bulk modulus of 169 GPa. Each 1% of volume changes a by 0.34% and c by 0.32%.", "The integral of the spin density's size, which is 0.18 μB per atom, changes by −20.91% when squeezed and by +23.47% when stretched, so d ln m/d ln V is 11.09. The net moment changes by −0.189 and +0.207 μB per formula unit."]}, "run_times": {"this_property": ["r²SCAN relaxation in a fixed cell, 6 runs (8 atoms, 640 k-points, spin-polarised): from 14 s (1 step) to 19 s (3 steps) on 16 vCPUs (AMD EPYC), summing to 97 s."]}}